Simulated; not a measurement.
{"material": "Ga on GaP(001)", "family": "semiconductors under one contact", "design": {"semiconductor": "GaP", "face": "(001)", "contact": "Ga"}, "name": "Ga on GaP(001)", "semiconductor": "GaP", "semiconductor_face": "(001)", "contact": "Ga", "contact_structure": "α-gallium", "contact_space_group": "Cmce", "spin": "none, so any magnetic order is left out", "terminating_element": null, "segregated_element": null, "method": "Periodic cells of alternating semiconductor and contact, each with two interfaces and its own orientation of the contact, which takes the strain. The learned potential PET-MAD chose each cell's endings and arrangement. Our DFT code then relaxed all but the semiconductor's middle in r²SCAN (PAW, 480 eV). A barrier joins r²SCAN's Fermi level to the bulk's HSE06 band edges through the electrostatic potential in that middle, with spin–orbit coupling in the valence edge. It and the interface energy are means of the cell's two interfaces. The interface energy is against the bulk semiconductor and the strained contact, whose strain energy is the learned potential's, at the chemical potentials given, which are in the middle of any range that is left free, and against the pure element for any added atoms. That with no reservoir has each cell at the potentials that favour it least, of those that the two crystals allow. A relaxation has settled once its forces are under 0.12 eV/Å and the next step promises under 0.03 eV, or once they are under 0.35 eV/Å and two steps have gained under 0.03 eV.", "check_against_measurements": {"summary": "The calculated electron barriers were compared with 84 published values, for cleanly laid metals and a few silicides on 16 semiconductors, and their difference between two semiconductors under one contact was 0.42 eV off (root mean square), or 0.38 eV without two partly finished cases. Diamond, SiC, GaN and ZnO were then set aside, as their barriers had been 0.6 to 1.2 eV off in separate checks of changing the contact, and on the other eleven it was 0.30 eV off, against 0.58 eV for predicting none, with barriers that were 0.16 eV too low on average, and nearly 0.4 eV on ZnS, ZnTe and CdTe. The difference between two contacts on one III–V crystal was worse than predicting none, and so was that between two nitrides or other such compounds on Si or Ge. On Ge, counting a later comparison, six of the seven contacts that were calculated under 0.35 eV measure 0.49 to 0.60. The ordered alloys, InAs, GaSb, AlSb, AlP, BP, BAs, BeTe, CdSe, the polar faces of CdS, compound contacts on any of these but Si and Ge, hole barriers, interface energies and the effect of changing the face are unchecked.", "properties": {"electron barrier": {"bar": "missed, with an error in a change of 0.42 eV, against a bar of 0.40 and 1.50 for predicting no change, once two partly finished cases are counted", "least_change_taken_as_resolved": "0.45 eV"}}, "failed": {"a barrier's change between two contacts on one III–V crystal": "an error in a change of 0.22 eV, against a bar of 0.40 and 0.17 for predicting no change", "a barrier's change between two nitrides or other such compounds on Si or Ge": "an error in a change of 0.36 eV, against a bar of 0.40 and 0.26 for predicting no change"}}, "notes": ["every interface is clean and at 0 K; the search lets the outer 3 to 4 Å of each crystal mix, which for a reactive metal can take up most or all of the contact, as that may be only 11 Å thick", "the search is short and can miss the lowest arrangement, and the barriers have no image lowering or band bending", "the k-mesh is shifted to leave out the zone's centre, so states at a band's very edge aren't sampled; a negative barrier means that the Fermi level lies in the band, and its size is rough", "VASP supplied the band edges' small steps from the k-mesh to the true extrema, and the spin–orbit shift"], "caution": "Some of these results are doubtful; see the notes after them.", "electron_barrier_eV": 1.3, "hole_barrier_eV": 0.94, "hse06_band_gap_eV": 2.23, "interface_energy_J_per_m2": 0.77, "interface_energy_with_no_reservoir_J_per_m2": 0.77, "values_are": "means over the cells", "cells_without_a_result": 0, "barrier_standard_error_eV": 0.07, "barrier_standard_error_is": "from the 0.14 eV by which such a contact's cells usually scatter", "chemical_potentials_against_the_elements_eV": {"Ga": 0.0, "P": -1.05}, "cells": [{"contact_face": "(001)", "contact_strains_percent": [3.5, 1.5], "area_angstrom2": 89.1, "formula": "Ga125P54", "electron_barrier_eV": 1.29, "hole_barrier_eV": 0.94, "interface_energy_J_per_m2": 0.66, "rough_electron_barriers_at_the_semiconductors_upper_and_lower_faces_from_the_field_in_its_middle_eV": [1.18, 1.41], "k_mesh": [4, 2, 1], "largest_force_eV_per_angstrom": 0.07, "relaxation_settled": true, "thickest_mixed_layer_angstrom": 0.0, "contact_atoms": 65, "contact_atoms_over_3.6_angstrom_from_the_semiconductors": 43, "structure_from_the_learned_potential": {"lattice_angstrom": [[-7.707, 0.0, 0.0], [-3.854, -11.561, 0.0], [-1.837, -3.548, 40.954]], "species": ["Ga", "Ga", "Ga", "Ga", "Ga", "Ga", "Ga", "Ga", "Ga", "Ga", "Ga", "Ga", "Ga", "Ga", "Ga", "Ga", "Ga", "Ga", "Ga", "Ga", "Ga", "P", "P", "P", "P", "P", "P", "Ga", "Ga", "Ga", "Ga", "Ga", "Ga", "P", "P", "P", "P", "P", "P", "Ga", "Ga", "Ga", "Ga", "Ga", "Ga", "P", "P", "P", "P", "P", "P", "Ga", "Ga", "Ga", "Ga", "Ga", "Ga", "P", "P", "P", "P", "P", "P", "Ga", "Ga", "Ga", "Ga", "Ga", "Ga", "P", "P", "P", "P", "P", "P", "Ga", "Ga", "Ga", "Ga", "Ga", "Ga", "P", "P", "P", "P", "P", "P", "Ga", "Ga", "Ga", "Ga", "Ga", "Ga", "P", "P", "P", "P", "P", "P", "Ga", "Ga", "Ga", "Ga", "Ga", "Ga", "P", "P", "P", "P", "P", "P", "Ga", "Ga", "Ga", "Ga", "Ga", "Ga", "P", "P", "P", "P", "P", "P", "Ga", "Ga", "Ga", "Ga", "Ga", "Ga", "Ga", "Ga", "Ga", "Ga", "Ga", "Ga", "Ga", "Ga", "Ga", "Ga", "Ga", "Ga", "Ga", "Ga", "Ga", "Ga", "Ga", "Ga", "Ga", "Ga", "Ga", "Ga", "Ga", "Ga", "Ga", "Ga", "Ga", "Ga", "Ga", "Ga", "Ga", "Ga", "Ga", "Ga", "Ga", "Ga", "Ga", "Ga", "Ga", "Ga", "Ga", "Ga", "Ga", "Ga", "Ga", "Ga", "Ga", "Ga", "Ga", "Ga"], "cartesian_positions_angstrom": [[-5.791, -6.224, -14.54], [-1.409, -1.321, -14.943], [-3.587, -2.814, -14.832], [-7.566, -4.027, -14.819], [-11.479, -9.567, -14.409], [-3.214, -5.618, -14.662], [-6.002, -1.773, -14.582], [-7.803, -10.134, -14.522], [-7.973, -7.513, -14.817], [-5.671, -11.116, -13.213], [-5.905, -8.432, -13.237], [-5.888, 0.313, -13.287], [-9.866, -7.71, -13.285], [-5.533, -3.992, -13.268], [-1.861, -3.869, -13.256], [-3.877, 0.088, -11.656], [-7.808, -7.784, -11.615], [-7.559, -3.868, -11.65], [-3.726, -3.866, -11.55], [-11.507, -11.497, -11.531], [-3.985, -7.769, -11.576], [-7.746, -9.632, -10.166], [-3.828, -1.886, -10.286], [-7.705, -5.81, -10.287], [-7.679, -1.934, -10.272], [-3.868, -5.818, -10.233], [-3.871, -9.625, -10.128], [-1.911, -1.926, -8.894], [-5.799, -5.776, -8.863], [-5.814, -9.629, -8.809], [-5.754, -1.921, -8.89], [-9.624, -5.804, -8.879], [-9.642, -9.63, -8.793], [-5.789, -7.685, -7.481], [-1.924, -0.022, -7.498], [-5.786, -3.841, -7.517], [-1.921, -3.859, -7.529], [-9.634, -7.692, -7.471], [-5.787, -0.025, -7.487], [-7.706, -7.7, -6.116], [-7.709, -3.852, -6.14], [-3.862, -7.701, -6.125], [-3.85, -3.854, -6.144], [-3.854, -0.005, -6.128], [-7.709, -0.003, -6.125], [-7.708, -5.781, -4.769], [-7.708, -1.927, -4.769], [-3.854, -5.781, -4.769], [-3.854, -1.927, -4.769], [-7.708, -9.634, -4.769], [-3.854, -9.634, -4.769], [-5.781, -9.634, -3.406], [-5.781, -5.781, -3.406], [-9.634, -9.634, -3.406], [-1.927, -5.781, -3.406], [-1.927, -1.927, -3.406], [-5.781, -1.927, -3.406], [-5.781, -7.708, -2.044], [-5.781, -3.854, -2.044], [-9.634, -7.708, -2.044], [-1.927, -3.854, -2.044], [-1.927, 0.0, -2.044], [-5.781, 0.0, -2.044], [-3.854, -11.561, -0.681], [-3.854, -7.708, -0.681], [-7.708, -11.561, -0.681], [-7.708, -7.708, -0.681], [-7.708, -3.854, -0.681], [-3.854, -3.854, -0.681], [-3.854, -9.634, 0.681], [-3.854, -5.781, 0.681], [-7.708, -9.634, 0.681], [-7.708, -5.781, 0.681], [-7.708, -1.927, 0.681], [-3.854, -1.927, 0.681], [-5.781, -1.927, 2.044], [-9.634, -9.634, 2.044], [-1.927, -1.927, 2.044], [-5.781, -9.634, 2.044], [-5.781, -5.781, 2.044], [-9.634, -5.781, 2.044], [-5.781, 0.0, 3.406], [-9.634, -7.708, 3.406], [-1.927, 0.0, 3.406], [-5.781, -7.708, 3.406], [-5.781, -3.854, 3.406], [-1.927, -3.854, 3.406], [-3.854, -3.854, 4.769], [-7.708, -11.561, 4.769], [-7.708, -3.854, 4.769], [-3.854, -11.561, 4.769], [-3.854, -7.708, 4.769], [-7.708, -7.708, 4.769], [-3.857, -1.926, 6.145], [-7.706, -9.644, 6.13], [-7.711, -1.925, 6.154], [-3.857, -9.646, 6.122], [-3.858, -5.772, 6.12], [-7.708, -5.772, 6.132], [-1.936, -5.777, 7.478], [-9.641, -9.654, 7.476], [-5.775, -9.644, 7.479], [-5.774, -5.768, 7.482], [-5.778, -1.916, 7.517], [-1.933, -1.921, 7.516], [-9.651, -7.72, 8.802], [-5.78, -3.853, 8.876], [-5.772, -7.709, 8.804], [-1.928, -3.863, 8.875], [-5.775, -11.548, 8.89], [-9.643, -11.549, 8.904], [-7.712, -7.714, 10.104], [-3.855, -7.714, 10.166], [-7.706, -3.888, 10.232], [-3.853, -3.848, 10.246], [-7.704, -11.522, 10.255], [-3.859, -11.564, 10.274], [-7.709, -5.86, 11.557], [-3.863, -5.808, 11.588], [-3.853, -1.894, 11.632], [-7.702, -1.974, 11.628], [-7.71, -9.544, 11.592], [-3.856, -9.6, 11.623], [-5.782, -6.31, 12.842], [-5.776, -9.057, 12.862], [-9.64, -6.263, 12.845], [-5.779, -1.911, 12.978], [-1.923, -1.922, 12.977], [-9.65, -9.105, 12.872], [-10.289, -7.652, 14.946], [-6.454, -0.624, 15.045], [-6.448, -5.269, 15.071], [-5.095, -7.653, 14.986], [-1.242, -0.634, 15.042], [-2.607, -3.097, 15.108], [-6.454, -10.021, 15.135], [-8.937, -5.255, 15.085], [-5.089, -3.09, 15.102], [-8.936, -10.012, 15.156], [-5.082, -0.055, 17.285], [-8.939, -6.994, 17.164], [-5.09, -4.686, 17.296], [-1.24, -2.322, 17.259], [-6.463, -6.997, 17.2], [-5.098, -9.298, 17.336], [-6.459, -11.607, 17.283], [-2.593, -4.684, 17.32], [-6.462, -2.327, 17.254], [-10.314, -9.31, 17.328], [-2.6, -7.6, 19.39], [-6.457, -9.943, 19.55], [-6.453, -0.699, 19.49], [-2.575, -2.967, 19.499], [-6.445, -5.303, 19.506], [-5.096, -7.6, 19.464], [-8.94, -9.932, 19.544], [-1.229, -0.673, 19.484], [-5.071, -2.992, 19.464], [-8.931, -5.297, 19.523], [-8.955, -6.937, 21.657], [-5.122, -9.271, 21.728], [-5.089, -0.044, 21.73], [-1.23, -2.307, 21.772], [-5.079, -4.627, 21.736], [-6.47, -6.94, 21.722], [-10.328, -9.299, 21.686], [-2.601, -0.057, 21.766], [-6.448, -2.369, 21.692], [-2.574, -4.591, 21.73], [-2.653, -7.682, 23.756], [-6.35, -10.061, 24.055], [-6.466, -0.798, 23.906], [-2.637, -2.988, 24.041], [-6.475, -5.332, 23.969], [-5.123, -7.733, 23.904], [-8.955, -9.908, 23.946], [-1.254, -0.741, 24.104], [-5.154, -3.106, 24.042], [-9.124, -5.377, 24.058]]}, "structure_relaxed_in_r2scan": {"lattice_angstrom": [[-7.707, 0.0, 0.0], [-3.854, -11.561, 0.0], [-1.781, -3.55, 41.017]], "species": ["Ga", "Ga", "Ga", "Ga", "Ga", "Ga", "Ga", "Ga", "Ga", "Ga", "Ga", "Ga", "Ga", "Ga", "Ga", "Ga", "Ga", "Ga", "Ga", "Ga", "Ga", "P", "P", "P", "P", "P", "P", "Ga", "Ga", "Ga", "Ga", "Ga", "Ga", "P", "P", "P", "P", "P", "P", "Ga", "Ga", "Ga", "Ga", "Ga", "Ga", "P", "P", "P", "P", "P", "P", "Ga", "Ga", "Ga", "Ga", "Ga", "Ga", "P", "P", "P", "P", "P", "P", "Ga", "Ga", "Ga", "Ga", "Ga", "Ga", "P", "P", "P", "P", "P", "P", "Ga", "Ga", "Ga", "Ga", "Ga", "Ga", "P", "P", "P", "P", "P", "P", "Ga", "Ga", "Ga", "Ga", "Ga", "Ga", "P", "P", "P", "P", "P", "P", "Ga", "Ga", "Ga", "Ga", "Ga", "Ga", "P", "P", "P", "P", "P", "P", "Ga", "Ga", "Ga", "Ga", "Ga", "Ga", "P", "P", "P", "P", "P", "P", "Ga", "Ga", "Ga", "Ga", "Ga", "Ga", "Ga", "Ga", "Ga", "Ga", "Ga", "Ga", "Ga", "Ga", "Ga", "Ga", "Ga", "Ga", "Ga", "Ga", "Ga", "Ga", "Ga", "Ga", "Ga", "Ga", "Ga", "Ga", "Ga", "Ga", "Ga", "Ga", "Ga", "Ga", "Ga", "Ga", "Ga", "Ga", "Ga", "Ga", "Ga", "Ga", "Ga", "Ga", "Ga", "Ga", "Ga", "Ga", "Ga", "Ga", "Ga", "Ga", "Ga", "Ga", "Ga", "Ga"], "cartesian_positions_angstrom": [[-5.81, -6.234, -14.527], [-1.223, -1.329, -14.829], [-3.615, -2.726, -14.79], [-7.59, -4.018, -14.873], [-11.453, -9.49, -14.366], [-3.292, -5.66, -14.681], [-6.114, -1.77, -14.512], [-7.788, -10.229, -14.582], [-7.92, -7.647, -14.876], [-5.709, -11.087, -13.197], [-5.933, -8.477, -13.24], [-5.863, 0.383, -13.312], [-9.799, -7.596, -13.293], [-5.545, -3.997, -13.284], [-1.871, -3.953, -13.332], [-3.906, 0.094, -11.625], [-7.81, -7.759, -11.606], [-7.582, -3.868, -11.679], [-3.706, -3.865, -11.592], [-11.504, -11.51, -11.559], [-3.949, -7.77, -11.607], [-7.754, -9.625, -10.151], [-3.834, -1.895, -10.294], [-7.69, -5.792, -10.276], [-7.687, -1.936, -10.291], [-3.859, -5.81, -10.254], [-3.864, -9.623, -10.146], [-1.912, -1.92, -8.904], [-5.785, -5.779, -8.875], [-5.806, -9.626, -8.824], [-5.763, -1.927, -8.902], [-9.621, -5.798, -8.893], [-9.652, -9.63, -8.79], [-5.786, -7.691, -7.482], [-1.927, -0.013, -7.496], [-5.776, -3.847, -7.515], [-1.926, -3.854, -7.531], [-9.632, -7.688, -7.471], [-5.785, -0.024, -7.485], [-7.706, -7.702, -6.123], [-7.709, -3.852, -6.15], [-3.858, -7.701, -6.128], [-3.847, -3.854, -6.148], [-3.854, -0.008, -6.134], [-7.711, -0.007, -6.131], [-7.708, -5.781, -4.769], [-7.708, -1.927, -4.769], [-3.854, -5.781, -4.769], [-3.854, -1.927, -4.769], [-7.708, -9.634, -4.769], [-3.854, -9.634, -4.769], [-5.781, -9.634, -3.406], [-5.781, -5.781, -3.406], [-9.634, -9.634, -3.406], [-1.927, -5.781, -3.406], [-1.927, -1.927, -3.406], [-5.781, -1.927, -3.406], [-5.781, -7.708, -2.044], [-5.781, -3.854, -2.044], [-9.634, -7.708, -2.044], [-1.927, -3.854, -2.044], [-1.927, 0.0, -2.044], [-5.781, 0.0, -2.044], [-3.854, -11.561, -0.681], [-3.854, -7.708, -0.681], [-7.708, -11.561, -0.681], [-7.708, -7.708, -0.681], [-7.708, -3.854, -0.681], [-3.854, -3.854, -0.681], [-3.854, -9.634, 0.681], [-3.854, -5.781, 0.681], [-7.708, -9.634, 0.681], [-7.708, -5.781, 0.681], [-7.708, -1.927, 0.681], [-3.854, -1.927, 0.681], [-5.781, -1.927, 2.044], [-9.634, -9.634, 2.044], [-1.927, -1.927, 2.044], [-5.781, -9.634, 2.044], [-5.781, -5.781, 2.044], [-9.634, -5.781, 2.044], [-5.781, 0.0, 3.406], [-9.634, -7.708, 3.406], [-1.927, 0.0, 3.406], [-5.781, -7.708, 3.406], [-5.781, -3.854, 3.406], [-1.927, -3.854, 3.406], [-3.854, -3.854, 4.769], [-7.708, -11.561, 4.769], [-7.708, -3.854, 4.769], [-3.854, -11.561, 4.769], [-3.854, -7.708, 4.769], [-7.708, -7.708, 4.769], [-3.854, -1.926, 6.147], [-7.708, -9.644, 6.134], [-7.707, -1.925, 6.148], [-3.853, -9.645, 6.122], [-3.854, -5.773, 6.121], [-7.707, -5.773, 6.133], [-1.935, -5.77, 7.482], [-9.642, -9.653, 7.485], [-5.772, -9.652, 7.483], [-5.772, -5.768, 7.482], [-5.779, -1.922, 7.519], [-1.928, -1.926, 7.518], [-9.652, -7.712, 8.802], [-5.773, -3.857, 8.882], [-5.76, -7.711, 8.8], [-1.934, -3.86, 8.883], [-5.775, -11.558, 8.893], [-9.638, -11.556, 8.899], [-7.705, -7.717, 10.104], [-3.854, -7.715, 10.182], [-7.707, -3.892, 10.234], [-3.854, -3.848, 10.266], [-7.703, -11.521, 10.262], [-3.856, -11.57, 10.279], [-7.703, -5.864, 11.542], [-3.853, -5.804, 11.595], [-3.851, -1.889, 11.638], [-7.703, -1.987, 11.633], [-7.7, -9.545, 11.582], [-3.854, -9.615, 11.612], [-5.785, -6.314, 12.835], [-5.77, -9.061, 12.862], [-9.622, -6.321, 12.824], [-5.78, -1.891, 12.994], [-1.919, -1.93, 12.992], [-9.637, -9.058, 12.844], [-10.301, -7.646, 14.957], [-6.446, -0.615, 15.049], [-6.461, -5.257, 15.067], [-5.097, -7.634, 14.98], [-1.234, -0.634, 15.079], [-2.608, -3.11, 15.127], [-6.459, -10.016, 15.13], [-8.947, -5.271, 15.075], [-5.077, -3.11, 15.122], [-8.94, -9.996, 15.132], [-5.098, -0.016, 17.276], [-8.954, -6.98, 17.194], [-5.108, -4.668, 17.316], [-1.246, -2.304, 17.276], [-6.481, -6.972, 17.207], [-5.108, -9.277, 17.326], [-6.472, -11.579, 17.301], [-2.613, -4.67, 17.311], [-6.468, -2.296, 17.248], [-10.313, -9.266, 17.309], [-2.598, -7.627, 19.381], [-6.457, -9.979, 19.551], [-6.454, -0.722, 19.499], [-2.578, -3.0, 19.491], [-6.448, -5.344, 19.527], [-5.108, -7.634, 19.456], [-8.939, -9.953, 19.536], [-1.23, -0.705, 19.522], [-5.08, -3.02, 19.476], [-8.931, -5.311, 19.524], [-8.968, -6.944, 21.624], [-5.146, -9.246, 21.738], [-5.116, -0.014, 21.695], [-1.246, -2.304, 21.827], [-5.071, -4.599, 21.753], [-6.473, -6.914, 21.757], [-10.355, -9.277, 21.684], [-2.62, -0.041, 21.781], [-6.455, -2.354, 21.734], [-2.566, -4.578, 21.716], [-2.62, -7.66, 23.741], [-6.326, -10.073, 24.069], [-6.489, -0.752, 23.879], [-2.644, -3.052, 24.046], [-6.449, -5.34, 24.002], [-5.104, -7.705, 23.952], [-8.938, -9.916, 23.969], [-1.282, -0.783, 24.171], [-5.167, -3.098, 24.034], [-9.048, -5.386, 24.055]]}}, {"contact_face": "(010)", "contact_strains_percent": [-3.6, -4.8], "area_angstrom2": 74.3, "formula": "Ga110P45", "electron_barrier_eV": 1.18, "hole_barrier_eV": 1.05, "interface_energy_J_per_m2": 0.66, "rough_electron_barriers_at_the_semiconductors_upper_and_lower_faces_from_the_field_in_its_middle_eV": [1.28, 1.09], "k_mesh": [4, 4, 1], "largest_force_eV_per_angstrom": 0.044, "relaxation_settled": true, "thickest_mixed_layer_angstrom": 0.0, "contact_atoms": 60, "contact_atoms_over_3.6_angstrom_from_the_semiconductors": 42, "structure_from_the_learned_potential": {"lattice_angstrom": [[3.854, 7.707, 0.0], [-7.707, 3.854, 0.0], [-3.889, 0.623, 41.925]], "species": ["Ga", "Ga", "Ga", "Ga", "Ga", "Ga", "Ga", "Ga", "Ga", "Ga", "Ga", "Ga", "Ga", "Ga", "Ga", "Ga", "Ga", "Ga", "Ga", "P", "P", "P", "P", "P", "Ga", "Ga", "Ga", "Ga", "Ga", "P", "P", "P", "P", "P", "Ga", "Ga", "Ga", "Ga", "Ga", "P", "P", "P", "P", "P", "Ga", "Ga", "Ga", "Ga", "Ga", "P", "P", "P", "P", "P", "Ga", "Ga", "Ga", "Ga", "Ga", "P", "P", "P", "P", "P", "Ga", "Ga", "Ga", "Ga", "Ga", "P", "P", "P", "P", "P", "Ga", "Ga", "Ga", "Ga", "Ga", "P", "P", "P", "P", "P", "Ga", "Ga", "Ga", "Ga", "Ga", "P", "P", "P", "P", "P", "Ga", "Ga", "Ga", "Ga", "Ga", "P", "P", "P", "P", "P", "Ga", "Ga", "Ga", "Ga", "Ga", "Ga", "Ga", "Ga", "Ga", "Ga", "Ga", "Ga", "Ga", "Ga", "Ga", "Ga", "Ga", "Ga", "Ga", "Ga", "Ga", "Ga", "Ga", "Ga", "Ga", "Ga", "Ga", "Ga", "Ga", "Ga", "Ga", "Ga", "Ga", "Ga", "Ga", "Ga", "Ga", "Ga", "Ga", "Ga", "Ga", "Ga", "Ga", "Ga", "Ga", "Ga", "Ga", "Ga", "Ga", "Ga", "Ga"], "cartesian_positions_angstrom": [[-0.814, 5.606, -15.416], [-2.794, 3.089, -15.313], [-1.136, 1.074, -15.138], [-6.181, 6.106, -14.979], [-4.128, 9.249, -15.033], [-1.546, 9.931, -15.028], [-3.466, 6.564, -14.963], [0.185, 8.003, -15.05], [-0.654, 3.55, -13.918], [-4.348, 4.41, -13.855], [-6.92, 3.845, -13.742], [-1.89, 7.754, -13.355], [1.911, 6.896, -13.381], [1.98, 4.221, -13.306], [0.083, 7.645, -11.691], [-0.046, 3.861, -11.571], [-3.874, 7.714, -11.648], [-3.871, 3.925, -11.556], [3.655, 7.646, -11.509], [0.033, 9.63, -10.32], [-0.009, 1.914, -10.242], [-0.019, 5.777, -10.222], [-3.832, 5.821, -10.201], [-3.854, 9.594, -10.194], [-1.932, 1.944, -8.858], [-1.898, 9.631, -8.876], [1.92, 5.76, -8.838], [-5.783, 5.772, -8.846], [-1.922, 5.796, -8.816], [1.924, 7.711, -7.51], [-5.768, 3.842, -7.508], [-1.935, 3.856, -7.49], [1.915, 3.842, -7.487], [-1.912, 7.725, -7.487], [0.01, 7.71, -6.121], [-3.856, 3.855, -6.12], [-3.853, 7.711, -6.128], [0.003, -0.001, -6.136], [-0.006, 3.851, -6.119], [-3.854, 1.927, -4.769], [-3.854, 5.781, -4.769], [-3.854, 9.634, -4.769], [0.0, 1.927, -4.769], [0.0, 5.781, -4.769], [1.927, 5.781, -3.406], [-1.927, 1.927, -3.406], [-1.927, 5.781, -3.406], [-1.927, 9.634, -3.406], [-5.781, 5.781, -3.406], [1.927, 7.708, -2.044], [-1.927, 3.854, -2.044], [-1.927, 7.708, -2.044], [-5.781, 3.854, -2.044], [1.927, 3.854, -2.044], [-3.854, 7.708, -0.681], [0.0, 0.0, -0.681], [0.0, 3.854, -0.681], [0.0, 7.708, -0.681], [-3.854, 3.854, -0.681], [-3.854, 9.634, 0.681], [0.0, 1.927, 0.681], [0.0, 5.781, 0.681], [0.0, 9.634, 0.681], [-3.854, 5.781, 0.681], [-1.927, 5.781, 2.044], [-1.927, 9.634, 2.044], [-5.781, 5.781, 2.044], [1.927, 5.781, 2.044], [-1.927, 1.927, 2.044], [-1.927, 7.708, 3.406], [-5.781, 3.854, 3.406], [1.927, 3.854, 3.406], [1.927, 7.708, 3.406], [-1.927, 3.854, 3.406], [0.0, 3.854, 4.769], [0.0, 7.708, 4.769], [-3.854, 3.854, 4.769], [-3.854, 7.708, 4.769], [-3.854, 11.561, 4.769], [0.003, 5.782, 6.134], [-0.001, 9.634, 6.132], [-3.858, 5.778, 6.133], [-3.862, 9.632, 6.128], [0.006, 1.928, 6.129], [-1.92, 1.92, 7.483], [-1.935, 9.644, 7.484], [-1.928, 5.781, 7.488], [-5.78, 5.795, 7.502], [1.926, 5.768, 7.502], [-1.89, 3.845, 8.844], [-1.967, 7.716, 8.843], [-5.788, 3.863, 8.848], [1.929, 7.699, 8.848], [-5.782, 7.708, 8.903], [-0.031, 7.695, 10.154], [-3.826, 3.868, 10.153], [-3.856, 11.562, 10.218], [0.001, 3.817, 10.271], [-3.856, 7.745, 10.273], [-0.001, 9.635, 11.473], [-0.044, 5.798, 11.564], [-3.814, 5.76, 11.565], [-0.009, 1.862, 11.676], [-3.849, 9.699, 11.677], [1.848, 5.984, 12.915], [-5.707, 5.583, 12.914], [-2.037, 1.754, 12.955], [-1.818, 9.805, 12.954], [-1.929, 5.776, 13.015], [-2.06, 3.76, 14.578], [-1.802, 7.799, 14.568], [0.935, 7.811, 14.754], [-4.793, 3.733, 14.764], [-5.51, 6.401, 15.202], [1.64, 5.15, 15.201], [-0.628, 6.012, 16.24], [-3.251, 5.529, 16.262], [-3.862, 8.3, 16.328], [-0.019, 3.234, 16.327], [-2.492, 1.99, 16.476], [-1.421, 9.56, 16.483], [-6.603, 4.395, 16.547], [2.732, 7.154, 16.55], [0.179, 3.502, 18.83], [-3.609, 5.363, 18.776], [2.109, 7.316, 18.943], [-1.664, 9.27, 18.949], [-2.189, 2.252, 18.944], [-5.987, 4.211, 18.937], [-0.258, 6.164, 18.766], [-4.06, 8.056, 18.83], [-0.232, 1.329, 20.47], [-4.075, 3.248, 20.477], [1.648, 5.149, 20.421], [-2.167, 7.069, 20.381], [-5.545, 6.416, 20.331], [-1.685, 4.471, 20.413], [-3.642, 10.233, 20.426], [0.226, 8.273, 20.518], [-0.769, 1.601, 22.897], [-4.526, 3.535, 22.885], [1.162, 5.34, 22.88], [-2.631, 7.319, 22.805], [0.776, 8.022, 22.934], [-3.112, 9.94, 22.819], [-1.222, 4.246, 22.86], [-5.035, 6.121, 22.742], [2.656, 6.973, 24.414], [-1.133, 9.038, 24.327], [0.783, 3.19, 24.478], [-3.178, 5.264, 24.573], [-6.537, 4.425, 24.263], [-2.627, 2.636, 24.467], [-4.522, 8.188, 24.41], [-0.784, 6.381, 24.452]]}, "structure_relaxed_in_r2scan": {"lattice_angstrom": [[3.854, 7.707, 0.0], [-7.707, 3.854, 0.0], [-3.834, 0.503, 42.099]], "species": ["Ga", "Ga", "Ga", "Ga", "Ga", "Ga", "Ga", "Ga", "Ga", "Ga", "Ga", "Ga", "Ga", "Ga", "Ga", "Ga", "Ga", "Ga", "Ga", "P", "P", "P", "P", "P", "Ga", "Ga", "Ga", "Ga", "Ga", "P", "P", "P", "P", "P", "Ga", "Ga", "Ga", "Ga", "Ga", "P", "P", "P", "P", "P", "Ga", "Ga", "Ga", "Ga", "Ga", "P", "P", "P", "P", "P", "Ga", "Ga", "Ga", "Ga", "Ga", "P", "P", "P", "P", "P", "Ga", "Ga", "Ga", "Ga", "Ga", "P", "P", "P", "P", "P", "Ga", "Ga", "Ga", "Ga", "Ga", "P", "P", "P", "P", "P", "Ga", "Ga", "Ga", "Ga", "Ga", "P", "P", "P", "P", "P", "Ga", "Ga", "Ga", "Ga", "Ga", "P", "P", "P", "P", "P", "Ga", "Ga", "Ga", "Ga", "Ga", "Ga", "Ga", "Ga", "Ga", "Ga", "Ga", "Ga", "Ga", "Ga", "Ga", "Ga", "Ga", "Ga", "Ga", "Ga", "Ga", "Ga", "Ga", "Ga", "Ga", "Ga", "Ga", "Ga", "Ga", "Ga", "Ga", "Ga", "Ga", "Ga", "Ga", "Ga", "Ga", "Ga", "Ga", "Ga", "Ga", "Ga", "Ga", "Ga", "Ga", "Ga", "Ga", "Ga", "Ga", "Ga", "Ga"], "cartesian_positions_angstrom": [[0.04, 5.431, -15.26], [-2.693, 3.337, -15.399], [-1.272, 1.107, -15.18], [-6.281, 6.086, -15.008], [-4.145, 9.33, -15.151], [-1.489, 9.994, -15.139], [-3.563, 6.687, -15.008], [0.042, 7.971, -15.133], [-0.738, 3.522, -13.818], [-4.385, 4.448, -13.911], [-6.999, 3.806, -13.807], [-1.936, 7.708, -13.338], [1.843, 6.966, -13.358], [1.97, 4.249, -13.35], [0.002, 7.635, -11.689], [0.037, 3.816, -11.528], [-3.868, 7.746, -11.645], [-3.967, 3.931, -11.568], [3.708, 7.641, -11.528], [0.021, 9.626, -10.329], [0.003, 1.883, -10.21], [-0.022, 5.764, -10.214], [-3.857, 5.83, -10.208], [-3.867, 9.603, -10.178], [-1.944, 1.942, -8.871], [-1.9, 9.628, -8.882], [1.906, 5.766, -8.837], [-5.781, 5.761, -8.83], [-1.933, 5.782, -8.836], [1.914, 7.715, -7.504], [-5.767, 3.831, -7.492], [-1.938, 3.852, -7.489], [1.915, 3.842, -7.479], [-1.915, 7.715, -7.494], [0.003, 7.709, -6.125], [-3.854, 3.851, -6.121], [-3.852, 7.709, -6.132], [-0.005, -0.002, -6.14], [-0.008, 3.851, -6.124], [-3.854, 1.927, -4.769], [-3.854, 5.781, -4.769], [-3.854, 9.634, -4.769], [0.0, 1.927, -4.769], [0.0, 5.781, -4.769], [1.927, 5.781, -3.406], [-1.927, 1.927, -3.406], [-1.927, 5.781, -3.406], [-1.927, 9.634, -3.406], [-5.781, 5.781, -3.406], [1.927, 7.708, -2.044], [-1.927, 3.854, -2.044], [-1.927, 7.708, -2.044], [-5.781, 3.854, -2.044], [1.927, 3.854, -2.044], [-3.854, 7.708, -0.681], [0.0, 0.0, -0.681], [0.0, 3.854, -0.681], [0.0, 7.708, -0.681], [-3.854, 3.854, -0.681], [-3.854, 9.634, 0.681], [0.0, 1.927, 0.681], [0.0, 5.781, 0.681], [0.0, 9.634, 0.681], [-3.854, 5.781, 0.681], [-1.927, 5.781, 2.044], [-1.927, 9.634, 2.044], [-5.781, 5.781, 2.044], [1.927, 5.781, 2.044], [-1.927, 1.927, 2.044], [-1.927, 7.708, 3.406], [-5.781, 3.854, 3.406], [1.927, 3.854, 3.406], [1.927, 7.708, 3.406], [-1.927, 3.854, 3.406], [0.0, 3.854, 4.769], [0.0, 7.708, 4.769], [-3.854, 3.854, 4.769], [-3.854, 7.708, 4.769], [-3.854, 11.561, 4.769], [0.002, 5.783, 6.128], [0.0, 9.634, 6.125], [-3.854, 5.779, 6.128], [-3.86, 9.632, 6.124], [0.008, 1.929, 6.124], [-1.921, 1.919, 7.476], [-1.932, 9.642, 7.478], [-1.925, 5.781, 7.485], [-5.778, 5.79, 7.496], [1.925, 5.77, 7.495], [-1.896, 3.843, 8.828], [-1.951, 7.718, 8.833], [-5.788, 3.86, 8.838], [1.933, 7.7, 8.838], [-5.778, 7.708, 8.882], [-0.016, 7.694, 10.158], [-3.832, 3.866, 10.149], [-3.856, 11.56, 10.214], [-0.002, 3.815, 10.247], [-3.847, 7.745, 10.249], [0.003, 9.638, 11.466], [-0.038, 5.782, 11.547], [-3.811, 5.771, 11.539], [-0.008, 1.87, 11.652], [-3.842, 9.69, 11.654], [1.859, 5.88, 12.902], [-5.707, 5.648, 12.89], [-2.023, 1.852, 12.946], [-1.823, 9.726, 12.946], [-1.929, 5.782, 12.996], [-2.104, 3.781, 14.613], [-1.752, 7.785, 14.578], [1.042, 7.793, 14.71], [-4.896, 3.781, 14.707], [-5.509, 6.438, 15.178], [1.66, 5.16, 15.217], [-0.642, 5.962, 16.263], [-3.254, 5.568, 16.296], [-3.829, 8.316, 16.342], [-0.026, 3.222, 16.334], [-2.572, 1.962, 16.494], [-1.392, 9.618, 16.485], [-6.588, 4.423, 16.554], [2.73, 7.188, 16.555], [0.154, 3.483, 18.836], [-3.609, 5.336, 18.793], [2.106, 7.319, 18.94], [-1.639, 9.252, 18.946], [-2.227, 2.295, 18.944], [-5.988, 4.222, 18.944], [-0.248, 6.179, 18.765], [-4.032, 8.056, 18.849], [-0.27, 1.325, 20.506], [-4.094, 3.247, 20.536], [1.663, 5.153, 20.439], [-2.144, 7.036, 20.423], [-5.563, 6.42, 20.394], [-1.694, 4.465, 20.488], [-3.62, 10.251, 20.464], [0.242, 8.279, 20.55], [-0.79, 1.555, 22.931], [-4.552, 3.503, 22.938], [1.201, 5.338, 22.889], [-2.622, 7.306, 22.835], [0.762, 8.036, 22.952], [-3.143, 9.926, 22.876], [-1.186, 4.254, 22.918], [-5.046, 6.143, 22.816], [2.616, 6.984, 24.48], [-1.153, 9.019, 24.447], [0.708, 3.211, 24.583], [-3.154, 5.235, 24.518], [-6.539, 4.445, 24.333], [-2.614, 2.6, 24.584], [-4.544, 8.185, 24.518], [-0.728, 6.408, 24.523]]}}, {"contact_face": "(001)", "contact_strains_percent": [0.8, -0.8], "area_angstrom2": 118.8, "formula": "Ga164P72", "electron_barrier_eV": 1.39, "hole_barrier_eV": 0.84, "interface_energy_J_per_m2": 0.94, "k_mesh": [4, 2, 1], "largest_force_eV_per_angstrom": 0.053, "relaxation_settled": true, "thickest_mixed_layer_angstrom": 0.0, "contact_atoms": 90, "contact_atoms_over_3.6_angstrom_from_the_semiconductors": 54, "structure_from_the_learned_potential": {"lattice_angstrom": [[-7.707, 0.0, 0.0], [-3.854, -15.415, 0.0], [0.155, 2.2, 40.13]], "species": ["Ga", "Ga", "Ga", "Ga", "Ga", "Ga", "Ga", "Ga", "Ga", "Ga", "Ga", "Ga", "Ga", "Ga", "Ga", "Ga", "Ga", "Ga", "Ga", "Ga", "Ga", "Ga", "Ga", "Ga", "Ga", "Ga", "Ga", "Ga", "Ga", "Ga", "Ga", "Ga", "Ga", "Ga", "Ga", "Ga", "P", "P", "P", "P", "P", "P", "P", "P", "Ga", "Ga", "Ga", "Ga", "Ga", "Ga", "Ga", "Ga", "P", "P", "P", "P", "P", "P", "P", "P", "Ga", "Ga", "Ga", "Ga", "Ga", "Ga", "Ga", "Ga", "P", "P", "P", "P", "P", "P", "P", "P", "Ga", "Ga", "Ga", "Ga", "Ga", "Ga", "Ga", "Ga", "P", "P", "P", "P", "P", "P", "P", "P", "Ga", "Ga", "Ga", "Ga", "Ga", "Ga", "Ga", "Ga", "P", "P", "P", "P", "P", "P", "P", "P", "Ga", "Ga", "Ga", "Ga", "Ga", "Ga", "Ga", "Ga", "P", "P", "P", "P", "P", "P", "P", "P", "Ga", "Ga", "Ga", "Ga", "Ga", "Ga", "Ga", "Ga", "P", "P", "P", "P", "P", "P", "P", "P", "Ga", "Ga", "Ga", "Ga", "Ga", "Ga", "Ga", "Ga", "P", "P", "P", "P", "P", "P", "P", "P", "Ga", "Ga", "Ga", "Ga", "Ga", "Ga", "Ga", "Ga", "P", "P", "P", "P", "P", "P", "P", "P", "Ga", "Ga", "Ga", "Ga", "Ga", "Ga", "Ga", "Ga", "Ga", "Ga", "Ga", "Ga", "Ga", "Ga", "Ga", "Ga", "Ga", "Ga", "Ga", "Ga", "Ga", "Ga", "Ga", "Ga", "Ga", "Ga", "Ga", "Ga", "Ga", "Ga", "Ga", "Ga", "Ga", "Ga", "Ga", "Ga", "Ga", "Ga", "Ga", "Ga", "Ga", "Ga", "Ga", "Ga", "Ga", "Ga", "Ga", "Ga", "Ga", "Ga", "Ga", "Ga", "Ga", "Ga", "Ga", "Ga", "Ga", "Ga", "Ga", "Ga", "Ga", "Ga", "Ga", "Ga"], "cartesian_positions_angstrom": [[-7.142, -1.47, -17.225], [-7.003, -5.901, -16.874], [-3.798, -8.735, -16.67], [-4.35, -12.906, -16.402], [-7.483, -10.575, -16.272], [-4.811, -0.246, -15.973], [-2.633, -3.415, -15.775], [-5.021, -4.361, -15.693], [-6.275, -14.464, -15.4], [-4.226, -10.71, -15.064], [-6.214, -8.465, -15.774], [-9.891, -13.604, -14.809], [-9.522, -9.486, -15.003], [-1.17, -5.487, -14.82], [-6.236, -2.126, -14.872], [-1.061, -1.508, -14.831], [-3.413, -6.472, -15.592], [-6.484, -6.26, -14.246], [-7.633, -12.334, -14.492], [-4.516, -13.189, -13.674], [-5.79, -0.211, -13.284], [-9.623, -7.585, -13.433], [-9.872, -11.441, -13.303], [-1.851, -3.526, -13.272], [-5.802, -4.005, -13.161], [-5.836, -10.962, -13.082], [-5.671, -8.386, -13.107], [-5.788, -15.394, -13.016], [-3.79, -3.823, -11.677], [-3.733, -7.712, -11.669], [-7.805, -15.461, -11.593], [-7.629, -0.028, -11.527], [-7.735, -3.808, -11.576], [-7.865, -11.541, -11.641], [-3.88, -11.599, -11.454], [-7.775, -7.692, -11.693], [-3.855, -1.951, -10.214], [-3.833, -5.774, -10.306], [-7.683, -1.936, -10.155], [-3.827, -9.598, -10.206], [-7.728, -13.486, -10.277], [-7.712, -5.783, -10.277], [-7.77, -9.612, -10.257], [-3.816, -13.526, -10.135], [-1.935, -1.927, -8.841], [-5.753, -1.947, -8.819], [-5.768, -5.778, -8.915], [-5.807, -9.623, -8.896], [-1.928, -5.786, -8.89], [-5.803, -13.49, -8.86], [-9.592, -13.479, -8.809], [-9.635, -9.633, -8.817], [-5.79, -7.699, -7.526], [-1.936, 0.004, -7.489], [-5.789, -11.549, -7.515], [-5.772, -3.883, -7.493], [-1.926, -3.868, -7.501], [-5.763, -0.007, -7.476], [-1.931, -7.691, -7.492], [-9.626, -11.557, -7.465], [-3.847, -0.001, -6.116], [-7.696, -11.558, -6.121], [-7.706, -7.701, -6.136], [0.003, 0.004, -6.132], [-3.862, -11.56, -6.132], [-3.865, -7.705, -6.139], [-3.847, -3.859, -6.131], [-7.705, -3.859, -6.135], [-7.708, -13.488, -4.769], [-7.708, -9.634, -4.769], [-7.708, -5.781, -4.769], [-3.854, -13.488, -4.769], [-3.854, -9.634, -4.769], [-3.854, -5.781, -4.769], [-3.854, -1.927, -4.769], [-7.708, -1.927, -4.769], [-1.927, -1.927, -3.406], [-5.781, -13.488, -3.406], [-5.781, -9.634, -3.406], [-5.781, -1.927, -3.406], [-9.634, -13.488, -3.406], [-9.634, -9.634, -3.406], [-1.927, -5.781, -3.406], [-5.781, -5.781, -3.406], [-1.927, 0.0, -2.044], [-5.781, -11.561, -2.044], [-5.781, -7.708, -2.044], [-5.781, 0.0, -2.044], [-9.634, -11.561, -2.044], [-1.927, -7.708, -2.044], [-1.927, -3.854, -2.044], [-5.781, -3.854, -2.044], [-7.708, -3.854, -0.681], [-3.854, -15.415, -0.681], [-3.854, -11.561, -0.681], [-3.854, -3.854, -0.681], [-7.708, -15.415, -0.681], [-7.708, -11.561, -0.681], [-7.708, -7.708, -0.681], [-3.854, -7.708, -0.681], [-7.708, -1.927, 0.681], [-3.854, -13.488, 0.681], [-3.854, -9.634, 0.681], [-3.854, -1.927, 0.681], [-7.708, -13.488, 0.681], [-7.708, -9.634, 0.681], [-7.708, -5.781, 0.681], [-3.854, -5.781, 0.681], [-5.781, -5.781, 2.044], [-5.781, -1.927, 2.044], [-9.634, -13.488, 2.044], [-1.927, -5.781, 2.044], [-1.927, -1.927, 2.044], [-5.781, -13.488, 2.044], [-5.781, -9.634, 2.044], [-9.634, -9.634, 2.044], [-5.781, -3.854, 3.406], [-5.781, 0.0, 3.406], [-9.634, -11.561, 3.406], [-1.927, -3.854, 3.406], [-1.927, 0.0, 3.406], [-5.781, -11.561, 3.406], [-5.781, -7.708, 3.406], [-9.634, -7.708, 3.406], [-3.854, -7.708, 4.769], [-3.854, -3.854, 4.769], [-7.708, -15.415, 4.769], [-7.708, -7.708, 4.769], [-7.708, -3.854, 4.769], [-3.854, -15.415, 4.769], [-3.854, -11.561, 4.769], [-7.708, -11.561, 4.769], [-3.862, -5.774, 6.139], [-3.86, -1.937, 6.143], [-7.703, -13.487, 6.13], [-7.714, -5.774, 6.124], [-7.712, -1.936, 6.127], [-3.84, -13.479, 6.124], [-3.857, -9.64, 6.133], [-7.707, -9.64, 6.133], [-1.922, -1.937, 7.497], [-9.636, -9.656, 7.493], [-5.765, -13.483, 7.479], [-5.798, -1.935, 7.504], [-9.626, -13.476, 7.496], [-1.924, -5.763, 7.487], [-5.781, -9.644, 7.498], [-5.798, -5.769, 7.497], [-1.927, -7.706, 8.81], [-5.744, -15.413, 8.824], [-5.779, 0.004, 8.834], [-5.809, -7.704, 8.84], [-5.767, -11.573, 8.868], [-9.609, -11.564, 8.899], [-1.934, -3.856, 8.893], [-5.838, -3.859, 8.899], [-7.68, -15.382, 10.138], [-7.742, -7.732, 10.196], [-3.852, -7.68, 10.137], [-3.834, -15.381, 10.212], [-3.886, -3.838, 10.216], [-7.662, -11.565, 10.272], [-3.849, -11.583, 10.243], [-7.75, -3.886, 10.324], [-3.924, -5.782, 11.562], [-7.626, -13.512, 11.602], [-7.857, -5.883, 11.655], [-7.651, -9.611, 11.634], [-3.85, -9.585, 11.502], [-3.841, -1.882, 11.515], [-3.829, -13.505, 11.654], [-7.681, -1.914, 11.676], [-5.845, -6.112, 12.844], [-5.737, -14.092, 12.938], [-2.134, -6.035, 13.042], [-5.653, -1.143, 12.826], [-5.697, -9.182, 12.968], [-9.555, -14.044, 12.839], [-2.01, -1.132, 12.787], [-9.658, -9.667, 12.896], [-7.863, -2.341, 14.342], [-9.436, -11.666, 14.344], [-5.966, -7.395, 14.971], [-6.953, -11.058, 15.331], [-2.648, -7.892, 14.67], [-5.38, -2.212, 15.132], [-8.048, -8.733, 15.251], [-6.411, -4.623, 14.88], [-4.249, -10.146, 14.904], [-1.55, -4.489, 14.848], [-5.896, -13.324, 15.27], [-9.605, -13.95, 15.403], [-2.804, -2.156, 15.076], [-7.594, -14.582, 16.87], [-3.708, -12.172, 16.414], [-8.052, -10.086, 17.532], [-4.334, -3.726, 16.926], [-7.318, -0.358, 16.05], [-4.251, -8.03, 16.702], [-8.004, -5.771, 16.713], [-5.371, -10.17, 17.536], [-9.366, -7.775, 17.295], [-5.546, -5.808, 17.463], [-5.186, -13.819, 17.854], [-9.071, -12.365, 17.601], [-1.735, -3.558, 17.29], [-5.227, -1.124, 17.545], [-1.797, -1.027, 17.156], [-7.353, -13.327, 19.352], [-3.338, -11.287, 19.034], [-7.088, -9.102, 19.68], [-3.604, -2.326, 19.293], [-7.179, 0.148, 19.016], [-3.501, -6.868, 18.976], [-7.44, -4.466, 18.995], [-5.799, -11.459, 19.948], [-9.804, -9.17, 19.615], [-6.106, -6.826, 19.847], [-2.132, -0.312, 19.739], [-9.91, -13.323, 20.334], [-2.376, -4.741, 19.495], [-6.327, -2.359, 19.634], [-7.946, -14.916, 21.356], [-4.558, -12.527, 21.932], [-8.477, -9.733, 21.863], [-3.654, -3.748, 21.516], [-7.954, -1.078, 21.373], [-3.944, -8.002, 21.264], [-8.252, -5.176, 21.394], [-5.765, -9.58, 22.005], [-9.212, -7.275, 22.326], [-5.463, -5.436, 21.846], [-6.164, -14.312, 23.036], [-9.74, -11.777, 22.613], [-1.539, -2.906, 22.623], [-5.332, -1.659, 21.921]]}, "structure_relaxed_in_r2scan": {"lattice_angstrom": [[-7.707, 0.0, 0.0], [-3.854, -15.415, 0.0], [0.135, 2.222, 40.194]], "species": ["Ga", "Ga", "Ga", "Ga", "Ga", "Ga", "Ga", "Ga", "Ga", "Ga", "Ga", "Ga", "Ga", "Ga", "Ga", "Ga", "Ga", "Ga", "Ga", "Ga", "Ga", "Ga", "Ga", "Ga", "Ga", "Ga", "Ga", "Ga", "Ga", "Ga", "Ga", "Ga", "Ga", "Ga", "Ga", "Ga", "P", "P", "P", "P", "P", "P", "P", "P", "Ga", "Ga", "Ga", "Ga", "Ga", "Ga", "Ga", "Ga", "P", "P", "P", "P", "P", "P", "P", "P", "Ga", "Ga", "Ga", "Ga", "Ga", "Ga", "Ga", "Ga", "P", "P", "P", "P", "P", "P", "P", "P", "Ga", "Ga", "Ga", "Ga", "Ga", "Ga", "Ga", "Ga", "P", "P", "P", "P", "P", "P", "P", "P", "Ga", "Ga", "Ga", "Ga", "Ga", "Ga", "Ga", "Ga", "P", "P", "P", "P", "P", "P", "P", "P", "Ga", "Ga", "Ga", "Ga", "Ga", "Ga", "Ga", "Ga", "P", "P", "P", "P", "P", "P", "P", "P", "Ga", "Ga", "Ga", "Ga", "Ga", "Ga", "Ga", "Ga", "P", "P", "P", "P", "P", "P", "P", "P", "Ga", "Ga", "Ga", "Ga", "Ga", "Ga", "Ga", "Ga", "P", "P", "P", "P", "P", "P", "P", "P", "Ga", "Ga", "Ga", "Ga", "Ga", "Ga", "Ga", "Ga", "P", "P", "P", "P", "P", "P", "P", "P", "Ga", "Ga", "Ga", "Ga", "Ga", "Ga", "Ga", "Ga", "Ga", "Ga", "Ga", "Ga", "Ga", "Ga", "Ga", "Ga", "Ga", "Ga", "Ga", "Ga", "Ga", "Ga", "Ga", "Ga", "Ga", "Ga", "Ga", "Ga", "Ga", "Ga", "Ga", "Ga", "Ga", "Ga", "Ga", "Ga", "Ga", "Ga", "Ga", "Ga", "Ga", "Ga", "Ga", "Ga", "Ga", "Ga", "Ga", "Ga", "Ga", "Ga", "Ga", "Ga", "Ga", "Ga", "Ga", "Ga", "Ga", "Ga", "Ga", "Ga", "Ga", "Ga", "Ga", "Ga"], "cartesian_positions_angstrom": [[-6.664, -1.531, -17.674], [-6.894, -5.92, -17.01], [-3.775, -8.735, -16.6], [-4.415, -13.035, -16.508], [-7.469, -10.613, -16.38], [-4.744, -0.18, -16.106], [-2.544, -3.44, -15.92], [-5.01, -4.205, -15.875], [-6.244, -14.545, -15.447], [-4.169, -10.851, -15.205], [-6.208, -8.532, -15.762], [-9.973, -13.561, -14.816], [-9.428, -9.531, -15.059], [-1.054, -5.532, -14.83], [-6.275, -2.017, -15.07], [-1.078, -1.534, -14.932], [-3.44, -6.415, -15.505], [-6.24, -6.127, -14.47], [-7.586, -12.382, -14.537], [-4.653, -13.159, -13.702], [-5.807, -0.209, -13.362], [-9.589, -7.609, -13.491], [-9.866, -11.452, -13.362], [-1.85, -3.515, -13.368], [-5.827, -3.862, -13.301], [-5.793, -10.89, -13.22], [-5.802, -8.306, -13.172], [-5.759, -15.476, -13.077], [-3.802, -3.811, -11.683], [-3.756, -7.728, -11.692], [-7.778, -15.45, -11.59], [-7.626, -0.044, -11.504], [-7.737, -3.814, -11.585], [-7.827, -11.517, -11.707], [-3.856, -11.567, -11.503], [-7.782, -7.717, -11.628], [-3.874, -1.946, -10.211], [-3.848, -5.776, -10.322], [-7.694, -1.952, -10.142], [-3.849, -9.602, -10.202], [-7.73, -13.462, -10.301], [-7.721, -5.779, -10.269], [-7.78, -9.637, -10.237], [-3.826, -13.509, -10.165], [-1.947, -1.928, -8.83], [-5.762, -1.953, -8.801], [-5.768, -5.783, -8.912], [-5.814, -9.628, -8.887], [-1.946, -5.779, -8.894], [-5.808, -13.486, -8.88], [-9.601, -13.475, -8.834], [-9.655, -9.636, -8.816], [-5.792, -7.701, -7.521], [-1.941, 0.011, -7.494], [-5.79, -11.556, -7.513], [-5.774, -3.89, -7.485], [-1.934, -3.869, -7.496], [-5.763, 0.002, -7.483], [-1.934, -7.688, -7.496], [-9.632, -11.561, -7.468], [-3.851, -0.0, -6.119], [-7.701, -11.559, -6.128], [-7.71, -7.7, -6.14], [0.0, 0.004, -6.139], [-3.866, -11.563, -6.134], [-3.866, -7.705, -6.142], [-3.852, -3.862, -6.126], [-7.71, -3.861, -6.135], [-7.708, -13.488, -4.769], [-7.708, -9.634, -4.769], [-7.708, -5.781, -4.769], [-3.854, -13.488, -4.769], [-3.854, -9.634, -4.769], [-3.854, -5.781, -4.769], [-3.854, -1.927, -4.769], [-7.708, -1.927, -4.769], [-1.927, -1.927, -3.406], [-5.781, -13.488, -3.406], [-5.781, -9.634, -3.406], [-5.781, -1.927, -3.406], [-9.634, -13.488, -3.406], [-9.634, -9.634, -3.406], [-1.927, -5.781, -3.406], [-5.781, -5.781, -3.406], [-1.927, 0.0, -2.044], [-5.781, -11.561, -2.044], [-5.781, -7.708, -2.044], [-5.781, 0.0, -2.044], [-9.634, -11.561, -2.044], [-1.927, -7.708, -2.044], [-1.927, -3.854, -2.044], [-5.781, -3.854, -2.044], [-7.708, -3.854, -0.681], [-3.854, -15.415, -0.681], [-3.854, -11.561, -0.681], [-3.854, -3.854, -0.681], [-7.708, -15.415, -0.681], [-7.708, -11.561, -0.681], [-7.708, -7.708, -0.681], [-3.854, -7.708, -0.681], [-7.708, -1.927, 0.681], [-3.854, -13.488, 0.681], [-3.854, -9.634, 0.681], [-3.854, -1.927, 0.681], [-7.708, -13.488, 0.681], [-7.708, -9.634, 0.681], [-7.708, -5.781, 0.681], [-3.854, -5.781, 0.681], [-5.781, -5.781, 2.044], [-5.781, -1.927, 2.044], [-9.634, -13.488, 2.044], [-1.927, -5.781, 2.044], [-1.927, -1.927, 2.044], [-5.781, -13.488, 2.044], [-5.781, -9.634, 2.044], [-9.634, -9.634, 2.044], [-5.781, -3.854, 3.406], [-5.781, 0.0, 3.406], [-9.634, -11.561, 3.406], [-1.927, -3.854, 3.406], [-1.927, 0.0, 3.406], [-5.781, -11.561, 3.406], [-5.781, -7.708, 3.406], [-9.634, -7.708, 3.406], [-3.854, -7.708, 4.769], [-3.854, -3.854, 4.769], [-7.708, -15.415, 4.769], [-7.708, -7.708, 4.769], [-7.708, -3.854, 4.769], [-3.854, -15.415, 4.769], [-3.854, -11.561, 4.769], [-7.708, -11.561, 4.769], [-3.862, -5.774, 6.141], [-3.858, -1.936, 6.15], [-7.695, -13.488, 6.136], [-7.707, -5.777, 6.129], [-7.713, -1.933, 6.132], [-3.835, -13.48, 6.127], [-3.857, -9.639, 6.134], [-7.704, -9.64, 6.135], [-1.92, -1.946, 7.514], [-9.636, -9.66, 7.493], [-5.756, -13.481, 7.488], [-5.798, -1.943, 7.511], [-9.622, -13.476, 7.502], [-1.924, -5.767, 7.492], [-5.779, -9.64, 7.507], [-5.793, -5.777, 7.51], [-1.939, -7.713, 8.815], [-5.729, -15.412, 8.837], [-5.772, 0.001, 8.843], [-5.8, -7.708, 8.865], [-5.752, -11.57, 8.877], [-9.599, -11.565, 8.899], [-1.929, -3.869, 8.909], [-5.842, -3.864, 8.907], [-7.67, -15.374, 10.151], [-7.757, -7.716, 10.205], [-3.841, -7.696, 10.187], [-3.821, -15.376, 10.239], [-3.892, -3.86, 10.224], [-7.655, -11.555, 10.275], [-3.83, -11.581, 10.258], [-7.745, -3.911, 10.357], [-3.954, -5.785, 11.59], [-7.626, -13.492, 11.612], [-7.866, -5.891, 11.697], [-7.639, -9.6, 11.621], [-3.826, -9.618, 11.561], [-3.809, -1.895, 11.506], [-3.8, -13.493, 11.67], [-7.651, -1.926, 11.694], [-5.855, -6.305, 12.879], [-5.721, -14.054, 12.943], [-2.163, -5.988, 13.074], [-5.596, -1.196, 12.864], [-5.714, -9.05, 12.954], [-9.543, -14.105, 12.859], [-1.981, -1.097, 12.743], [-9.604, -9.716, 12.937], [-7.918, -2.422, 14.292], [-9.141, -11.708, 14.339], [-6.207, -7.194, 15.228], [-6.81, -10.923, 15.353], [-2.772, -7.872, 14.632], [-5.363, -2.314, 15.131], [-8.14, -8.731, 15.146], [-6.428, -4.607, 14.866], [-4.276, -10.082, 14.936], [-1.716, -4.424, 14.904], [-6.054, -13.32, 15.279], [-9.637, -13.92, 15.453], [-2.846, -1.939, 15.074], [-7.612, -14.645, 16.912], [-3.732, -12.142, 16.384], [-8.148, -10.025, 17.449], [-4.171, -3.84, 16.877], [-7.244, -0.468, 15.866], [-4.341, -7.944, 16.685], [-8.046, -5.73, 16.693], [-5.426, -10.013, 17.666], [-9.435, -7.722, 17.175], [-5.575, -5.706, 17.627], [-5.241, -13.703, 17.868], [-9.059, -12.335, 17.546], [-1.632, -3.476, 17.324], [-5.238, -1.195, 17.506], [-1.68, -0.938, 17.147], [-7.404, -13.321, 19.325], [-3.432, -11.3, 18.99], [-7.124, -9.083, 19.639], [-3.696, -2.369, 19.321], [-7.261, 0.067, 18.841], [-3.472, -6.925, 18.964], [-7.507, -4.46, 18.997], [-5.902, -11.436, 19.974], [-9.832, -9.216, 19.472], [-6.166, -6.825, 19.936], [-2.142, -0.407, 19.738], [-9.948, -13.4, 20.12], [-2.481, -4.728, 19.439], [-6.433, -2.334, 19.583], [-7.842, -14.865, 21.374], [-4.385, -12.563, 21.724], [-8.59, -9.645, 21.76], [-3.575, -3.781, 21.597], [-7.987, -1.143, 21.453], [-3.931, -7.938, 21.292], [-8.243, -5.21, 21.362], [-5.771, -9.523, 21.979], [-9.254, -7.218, 22.387], [-5.401, -5.481, 21.914], [-5.971, -14.255, 22.947], [-9.735, -11.656, 22.684], [-1.46, -3.03, 22.728], [-5.222, -1.705, 21.77]]}}, {"contact_face": "(001)", "contact_strains_percent": [5.1, -0.1], "area_angstrom2": 89.1, "formula": "Ga114P54", "electron_barrier_eV": 1.33, "hole_barrier_eV": 0.91, "interface_energy_J_per_m2": 0.81, "rough_electron_barriers_at_the_semiconductors_upper_and_lower_faces_from_the_field_in_its_middle_eV": [1.39, 1.26], "k_mesh": [4, 2, 1], "largest_force_eV_per_angstrom": 0.088, "relaxation_settled": true, "thickest_mixed_layer_angstrom": 0.0, "contact_atoms": 60, "contact_atoms_over_3.6_angstrom_from_the_semiconductors": 38, "structure_from_the_learned_potential": {"lattice_angstrom": [[-7.707, 0.0, 0.0], [-3.854, -11.561, 0.0], [1.197, -1.339, 38.352]], "species": ["Ga", "Ga", "Ga", "Ga", "Ga", "Ga", "Ga", "Ga", "Ga", "Ga", "Ga", "Ga", "Ga", "Ga", "Ga", "Ga", "Ga", "P", "P", "P", "P", "P", "P", "Ga", "Ga", "Ga", "Ga", "Ga", "Ga", "P", "P", "P", "P", "P", "P", "Ga", "Ga", "Ga", "Ga", "Ga", "Ga", "P", "P", "P", "P", "P", "P", "Ga", "Ga", "Ga", "Ga", "Ga", "Ga", "P", "P", "P", "P", "P", "P", "Ga", "Ga", "Ga", "Ga", "Ga", "Ga", "P", "P", "P", "P", "P", "P", "Ga", "Ga", "Ga", "Ga", "Ga", "Ga", "P", "P", "P", "P", "P", "P", "Ga", "Ga", "Ga", "Ga", "Ga", "Ga", "P", "P", "P", "P", "P", "P", "Ga", "Ga", "Ga", "Ga", "Ga", "Ga", "P", "P", "P", "P", "P", "P", "Ga", "Ga", "Ga", "Ga", "Ga", "Ga", "P", "P", "P", "P", "P", "P", "Ga", "Ga", "Ga", "Ga", "Ga", "Ga", "Ga", "Ga", "Ga", "Ga", "Ga", "Ga", "Ga", "Ga", "Ga", "Ga", "Ga", "Ga", "Ga", "Ga", "Ga", "Ga", "Ga", "Ga", "Ga", "Ga", "Ga", "Ga", "Ga", "Ga", "Ga", "Ga", "Ga", "Ga", "Ga", "Ga", "Ga", "Ga", "Ga", "Ga", "Ga", "Ga", "Ga", "Ga", "Ga", "Ga", "Ga", "Ga", "Ga"], "cartesian_positions_angstrom": [[-2.009, -2.325, -14.804], [-8.308, -10.759, -13.945], [-4.359, -3.507, -13.817], [-6.173, -5.258, -14.289], [-4.476, -8.061, -13.848], [-9.695, -7.02, -13.807], [-6.64, -0.475, -13.799], [-1.778, -4.51, -13.485], [-6.868, -7.488, -13.475], [-7.009, -3.011, -13.42], [-5.753, -11.752, -13.511], [-7.41, -11.484, -11.607], [-3.33, -3.875, -11.502], [-8.22, -3.876, -11.368], [-3.221, -7.738, -11.569], [-0.243, -0.056, -11.604], [-8.284, -7.694, -11.472], [-3.816, -1.889, -10.301], [-3.818, -5.821, -10.276], [-7.743, -5.805, -10.164], [-7.782, -1.911, -10.164], [-3.788, -9.662, -10.304], [-7.686, -9.618, -10.224], [-5.773, -1.946, -8.904], [-5.76, -5.795, -8.895], [-5.725, -9.574, -8.894], [-1.95, -5.786, -8.796], [-1.971, -1.872, -8.782], [-9.617, -9.716, -8.844], [-5.769, -3.863, -7.53], [-5.757, -7.691, -7.5], [-5.774, -0.052, -7.488], [-5.783, -11.494, -7.489], [-1.955, -3.836, -7.471], [-9.635, -7.751, -7.498], [-7.702, -7.711, -6.137], [-7.706, -3.851, -6.142], [-3.84, -7.711, -6.123], [-3.868, -3.852, -6.119], [-3.85, 0.007, -6.121], [-7.708, -0.0, -6.126], [-7.708, -5.781, -4.769], [-7.708, -1.927, -4.769], [-3.854, -5.781, -4.769], [-3.854, -1.927, -4.769], [-7.708, -9.634, -4.769], [-3.854, -9.634, -4.769], [-5.781, -9.634, -3.406], [-5.781, -5.781, -3.406], [-9.634, -9.634, -3.406], [-1.927, -5.781, -3.406], [-1.927, -1.927, -3.406], [-5.781, -1.927, -3.406], [-5.781, -7.708, -2.044], [-5.781, -3.854, -2.044], [-9.634, -7.708, -2.044], [-1.927, -3.854, -2.044], [-1.927, 0.0, -2.044], [-5.781, 0.0, -2.044], [-3.854, -11.561, -0.681], [-3.854, -7.708, -0.681], [-7.708, -11.561, -0.681], [-7.708, -7.708, -0.681], [-7.708, -3.854, -0.681], [-3.854, -3.854, -0.681], [-3.854, -9.634, 0.681], [-3.854, -5.781, 0.681], [-7.708, -9.634, 0.681], [-7.708, -5.781, 0.681], [-7.708, -1.927, 0.681], [-3.854, -1.927, 0.681], [-5.781, -1.927, 2.044], [-9.634, -9.634, 2.044], [-1.927, -1.927, 2.044], [-5.781, -9.634, 2.044], [-5.781, -5.781, 2.044], [-9.634, -5.781, 2.044], [-5.781, 0.0, 3.406], [-9.634, -7.708, 3.406], [-1.927, 0.0, 3.406], [-5.781, -7.708, 3.406], [-5.781, -3.854, 3.406], [-1.927, -3.854, 3.406], [-3.854, -3.854, 4.769], [-7.708, -11.561, 4.769], [-7.708, -3.854, 4.769], [-3.854, -11.561, 4.769], [-3.854, -7.708, 4.769], [-7.708, -7.708, 4.769], [-3.856, -1.922, 6.126], [-7.703, -9.63, 6.147], [-7.706, -1.923, 6.118], [-3.858, -9.63, 6.149], [-3.858, -5.79, 6.126], [-7.705, -5.792, 6.126], [-5.781, -5.798, 7.491], [-5.786, -1.925, 7.481], [-1.921, -1.909, 7.474], [-9.634, -5.8, 7.477], [-5.781, -9.626, 7.531], [-9.632, -9.623, 7.512], [-5.8, -3.864, 8.819], [-1.932, -3.857, 8.789], [-5.779, -0.005, 8.854], [-1.908, -0.011, 8.882], [-5.781, -7.693, 8.917], [-9.637, -7.694, 8.899], [-3.846, -3.867, 10.129], [-7.742, -3.858, 10.159], [-3.856, -0.022, 10.215], [-11.532, -11.556, 10.248], [-7.717, -7.695, 10.285], [-3.847, -7.701, 10.288], [-7.696, -9.674, 11.584], [-7.665, -1.968, 11.562], [-3.878, -1.995, 11.542], [-3.851, -5.714, 11.603], [-3.776, -9.646, 11.655], [-7.777, -5.713, 11.642], [-1.923, -2.134, 12.831], [-5.808, -5.056, 12.732], [-5.764, -2.413, 12.965], [-5.754, -9.702, 12.913], [-1.978, -5.337, 13.068], [-9.543, -9.692, 13.082], [-2.064, -0.192, 14.56], [-5.675, -0.323, 14.434], [-9.44, -7.641, 14.509], [-6.277, -8.67, 15.081], [-1.789, -3.364, 15.069], [-3.369, -5.696, 15.361], [-5.689, -4.574, 15.206], [-7.223, -2.219, 15.644], [-3.953, -2.038, 15.694], [-3.841, -11.089, 15.867], [-7.499, -6.365, 15.663], [-3.716, -8.468, 15.969], [-7.819, -10.601, 15.971], [-9.753, -9.919, 17.563], [-5.74, -7.684, 17.509], [-9.472, -5.183, 17.295], [-5.656, -3.138, 17.534], [-2.041, -0.512, 17.419], [-6.881, -5.316, 18.061], [-3.153, -2.701, 18.241], [-6.976, -0.724, 18.153], [-6.932, -9.758, 18.334], [-3.066, -7.295, 18.208], [-8.893, -8.614, 19.792], [-4.903, -6.221, 19.821], [-8.925, -3.988, 19.538], [-5.063, -1.54, 19.889], [-4.97, -11.0, 19.832], [-7.531, -6.554, 20.37], [-3.944, -3.958, 20.554], [-7.78, -1.909, 20.394], [-7.634, -11.024, 20.572], [-3.813, -8.796, 20.376], [-9.634, -9.781, 22.168], [-5.743, -7.924, 21.954], [-9.49, -5.268, 21.714], [-6.014, -2.738, 22.126], [-1.858, -0.807, 22.09], [-6.665, -5.238, 22.427], [-3.335, -2.842, 22.852], [-7.162, -0.224, 23.025], [-7.094, -9.971, 22.961], [-2.995, -7.301, 22.61]]}, "structure_relaxed_in_r2scan": {"lattice_angstrom": [[-7.707, 0.0, 0.0], [-3.854, -11.561, 0.0], [1.327, -1.321, 38.299]], "species": ["Ga", "Ga", "Ga", "Ga", "Ga", "Ga", "Ga", "Ga", "Ga", "Ga", "Ga", "Ga", "Ga", "Ga", "Ga", "Ga", "Ga", "P", "P", "P", "P", "P", "P", "Ga", "Ga", "Ga", "Ga", "Ga", "Ga", "P", "P", "P", "P", "P", "P", "Ga", "Ga", "Ga", "Ga", "Ga", "Ga", "P", "P", "P", "P", "P", "P", "Ga", "Ga", "Ga", "Ga", "Ga", "Ga", "P", "P", "P", "P", "P", "P", "Ga", "Ga", "Ga", "Ga", "Ga", "Ga", "P", "P", "P", "P", "P", "P", "Ga", "Ga", "Ga", "Ga", "Ga", "Ga", "P", "P", "P", "P", "P", "P", "Ga", "Ga", "Ga", "Ga", "Ga", "Ga", "P", "P", "P", "P", "P", "P", "Ga", "Ga", "Ga", "Ga", "Ga", "Ga", "P", "P", "P", "P", "P", "P", "Ga", "Ga", "Ga", "Ga", "Ga", "Ga", "P", "P", "P", "P", "P", "P", "Ga", "Ga", "Ga", "Ga", "Ga", "Ga", "Ga", "Ga", "Ga", "Ga", "Ga", "Ga", "Ga", "Ga", "Ga", "Ga", "Ga", "Ga", "Ga", "Ga", "Ga", "Ga", "Ga", "Ga", "Ga", "Ga", "Ga", "Ga", "Ga", "Ga", "Ga", "Ga", "Ga", "Ga", "Ga", "Ga", "Ga", "Ga", "Ga", "Ga", "Ga", "Ga", "Ga", "Ga", "Ga", "Ga", "Ga", "Ga", "Ga"], "cartesian_positions_angstrom": [[-2.05, -2.321, -14.823], [-8.403, -10.794, -13.901], [-4.385, -3.608, -13.826], [-6.233, -5.294, -14.27], [-4.549, -8.052, -13.801], [-9.775, -7.022, -13.873], [-6.723, -0.416, -13.838], [-1.704, -4.565, -13.517], [-6.968, -7.531, -13.496], [-6.978, -2.959, -13.422], [-5.734, -11.749, -13.545], [-7.398, -11.473, -11.636], [-3.303, -3.88, -11.528], [-8.209, -3.847, -11.371], [-3.178, -7.743, -11.574], [-0.272, -0.045, -11.582], [-8.306, -7.674, -11.446], [-3.796, -1.889, -10.323], [-3.803, -5.82, -10.281], [-7.731, -5.776, -10.158], [-7.775, -1.902, -10.155], [-3.791, -9.654, -10.3], [-7.672, -9.616, -10.226], [-5.753, -1.946, -8.92], [-5.743, -5.784, -8.91], [-5.725, -9.565, -8.897], [-1.947, -5.779, -8.801], [-1.972, -1.868, -8.788], [-9.609, -9.725, -8.864], [-5.759, -3.859, -7.534], [-5.752, -7.68, -7.5], [-5.767, -0.054, -7.491], [-5.778, -11.489, -7.488], [-1.948, -3.832, -7.47], [-9.628, -7.754, -7.506], [-7.699, -7.712, -6.144], [-7.698, -3.85, -6.149], [-3.835, -7.712, -6.131], [-3.865, -3.851, -6.122], [-3.847, 0.007, -6.124], [-7.704, -0.003, -6.131], [-7.708, -5.781, -4.769], [-7.708, -1.927, -4.769], [-3.854, -5.781, -4.769], [-3.854, -1.927, -4.769], [-7.708, -9.634, -4.769], [-3.854, -9.634, -4.769], [-5.781, -9.634, -3.406], [-5.781, -5.781, -3.406], [-9.634, -9.634, -3.406], [-1.927, -5.781, -3.406], [-1.927, -1.927, -3.406], [-5.781, -1.927, -3.406], [-5.781, -7.708, -2.044], [-5.781, -3.854, -2.044], [-9.634, -7.708, -2.044], [-1.927, -3.854, -2.044], [-1.927, 0.0, -2.044], [-5.781, 0.0, -2.044], [-3.854, -11.561, -0.681], [-3.854, -7.708, -0.681], [-7.708, -11.561, -0.681], [-7.708, -7.708, -0.681], [-7.708, -3.854, -0.681], [-3.854, -3.854, -0.681], [-3.854, -9.634, 0.681], [-3.854, -5.781, 0.681], [-7.708, -9.634, 0.681], [-7.708, -5.781, 0.681], [-7.708, -1.927, 0.681], [-3.854, -1.927, 0.681], [-5.781, -1.927, 2.044], [-9.634, -9.634, 2.044], [-1.927, -1.927, 2.044], [-5.781, -9.634, 2.044], [-5.781, -5.781, 2.044], [-9.634, -5.781, 2.044], [-5.781, 0.0, 3.406], [-9.634, -7.708, 3.406], [-1.927, 0.0, 3.406], [-5.781, -7.708, 3.406], [-5.781, -3.854, 3.406], [-1.927, -3.854, 3.406], [-3.854, -3.854, 4.769], [-7.708, -11.561, 4.769], [-7.708, -3.854, 4.769], [-3.854, -11.561, 4.769], [-3.854, -7.708, 4.769], [-7.708, -7.708, 4.769], [-3.858, -1.921, 6.126], [-7.708, -9.627, 6.146], [-7.711, -1.922, 6.118], [-3.86, -9.626, 6.147], [-3.86, -5.788, 6.129], [-7.709, -5.789, 6.126], [-5.788, -5.794, 7.494], [-5.792, -1.918, 7.482], [-1.926, -1.906, 7.478], [-9.638, -5.8, 7.484], [-5.787, -9.619, 7.53], [-9.638, -9.614, 7.516], [-5.812, -3.855, 8.82], [-1.942, -3.853, 8.793], [-5.784, 0.004, 8.85], [-1.916, -0.002, 8.875], [-5.793, -7.686, 8.914], [-9.644, -7.687, 8.907], [-3.863, -3.859, 10.135], [-7.754, -3.848, 10.169], [-3.863, -0.012, 10.214], [-11.542, -11.538, 10.245], [-7.723, -7.681, 10.301], [-3.865, -7.682, 10.295], [-7.711, -9.667, 11.593], [-7.686, -1.945, 11.552], [-3.893, -1.977, 11.536], [-3.886, -5.691, 11.615], [-3.796, -9.63, 11.652], [-7.782, -5.694, 11.662], [-1.944, -2.067, 12.826], [-5.831, -5.032, 12.808], [-5.788, -2.375, 12.955], [-5.769, -9.684, 12.917], [-1.999, -5.43, 13.059], [-9.57, -9.711, 13.078], [-2.066, -0.179, 14.559], [-5.708, -0.312, 14.456], [-9.472, -7.647, 14.515], [-6.272, -8.648, 15.089], [-1.793, -3.353, 15.03], [-3.364, -5.694, 15.347], [-5.737, -4.757, 15.299], [-7.248, -2.24, 15.68], [-3.946, -2.011, 15.687], [-3.848, -11.082, 15.881], [-7.584, -6.449, 15.776], [-3.707, -8.472, 16.019], [-7.823, -10.624, 15.987], [-9.754, -9.931, 17.567], [-5.748, -7.707, 17.51], [-9.511, -5.18, 17.304], [-5.594, -3.193, 17.468], [-2.052, -0.568, 17.378], [-6.886, -5.297, 18.079], [-3.131, -2.764, 18.255], [-6.911, -0.767, 18.166], [-6.904, -9.804, 18.368], [-3.042, -7.281, 18.272], [-8.867, -8.636, 19.767], [-4.912, -6.2, 19.786], [-8.856, -3.978, 19.525], [-5.029, -1.545, 19.887], [-4.93, -10.98, 19.775], [-7.529, -6.564, 20.374], [-3.978, -3.94, 20.59], [-7.814, -1.846, 20.409], [-7.6, -11.045, 20.593], [-3.784, -8.788, 20.431], [-9.554, -9.74, 22.159], [-5.718, -7.957, 21.919], [-9.503, -5.248, 21.667], [-6.021, -2.762, 22.11], [-1.878, -0.776, 22.095], [-6.623, -5.312, 22.456], [-3.294, -2.88, 22.906], [-7.092, -0.222, 22.877], [-7.036, -9.982, 22.97], [-2.874, -7.296, 22.658]]}}], "notes_on_the_results": {"notes": ["in cell 1 the thin contact has sheared, changed its structure or lost its order, as most atoms in its middle have left its crystal's sites, and the interface energy includes what that gained"]}, "run_times": ["structure search with the learned potential PET-MAD, 5 runs (148 to 236 atoms): 474 to 890 s each on 16 vCPUs (AMD EPYC, Intel Xeon).", "r²SCAN relaxation in our DFT code, 3 runs (155 to 179 atoms): 226 to 262 s each on 16 vCPUs (AMD EPYC, Intel Xeon).", "r²SCAN single point in our DFT code (179 atoms): 1,408 s on 16 vCPUs (Intel Xeon).", "r²SCAN single point in our DFT code, 2 runs (155 to 236 atoms): 129 to 182 s each on 60 vCPUs (AMD EPYC).", "r²SCAN relaxation in our DFT code (236 atoms): 382 s on 60 vCPUs (AMD EPYC).", "r²SCAN single point in our DFT code (168 atoms): 143 s on 16 vCPUs (AMD EPYC)."]}